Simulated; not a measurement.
{"formula": "SrAg2Sn2", "space_group": "I4/mmm", "property": "relaxed structure and formation energy", "method": {"name": "r²SCAN", "program": "dft", "known_error": "On alloys and other crystals with few anions or none in our tests, it missed measured formation enthalpies by 0.05 eV per atom and volumes by 1.5% on average."}, "notes": ["A learned potential took the relaxation's first steps, and DFT finished it. No distortion of lower symmetry was looked for, except any that an order of spins or orbitals brings, so the crystal may be unstable against one.", "The values with spin–orbit coupling rest on a further run, with no atom moved. All the others leave it out.", "The hull is built from a list of measured and predicted phases of these elements, in the same method. Most of those were relaxed by a learned potential and then loosely by DFT, which in a few left the potential's cell as it was.", "In our tests the cohesive energies of 22 transition metals missed by 0.4 eV per atom on average, and a compound carries its elements' errors in proportion.", "The states at the Fermi level are averaged over about 0.1 eV.", "r²SCAN puts grey tin, the reference for Sn, about 0.1 eV per atom too far below white tin, the metal (against the real difference in Mehl et al., arXiv:2010.07168). So a metal's formation energy can be about 0.1 eV too high for each Sn atom, as our fit to measured intermetallics also finds, with a wide scatter. That changes its energy above the hull only where elemental Sn is a competing phase."], "caution": "Some of these results are doubtful; see the notes after them.", "values": {"formation_energy_eV_per_atom": -0.381, "energy_above_hull_meV_per_atom": 0, "cohesive_energy_eV_per_atom": 3.19, "band_gap_eV": 0.0, "states_at_fermi_level_per_eV_per_atom": 0.32, "unenhanced_sommerfeld_coefficient_mJ_per_K2_per_mol_of_atoms": 0.74, "density_g_per_cm3": 7.0, "volume_Å3_per_atom": 25.67, "magnetic_order": "none", "formation_energy_with_spin_orbit_eV_per_atom": -0.381, "band_gap_with_spin_orbit_eV": 0.0, "states_at_fermi_level_with_spin_orbit_per_eV_per_atom": 0.32, "dimensions_of_bonding": 3, "is_polar": false, "nearest_neighbours_Å": {"Ag–Sn": 2.79, "Sr–Sn": 3.61}, "neighbours": {"Sr": "8 Sn at 3.61 Å and 8 Ag at 3.74 Å", "Ag": "4 Sn at 2.79 Å, 4 Ag at 3.32 Å and 4 Sr at 3.74 Å", "Sn": "4 Ag at 2.79 Å, 1 Sn at 2.82 Å and 4 Sr at 3.61 Å"}, "lowest_mixture_of_other_formulas": [{"formula": "SrAgSn2", "space_group": "Cmcm", "share_of_atoms": 0.8, "formation_energy_eV_per_atom": -0.459, "structure_is_by_analogy": true}, {"formula": "Ag", "share_of_atoms": 0.2}], "energy_above_that_mixture_meV_per_atom": -13}, "measured": ["Measured at an unlisted temperature: a = 4.670 Å and c = 11.730 Å (Zeitschrift für Naturforschung B 31, 890, 1976; COD 7209363). The relaxed volume is 0.4% larger. In the measured cell, the relaxed fractional coordinates put every atom within 0.03 Å of its measured place.", "Measured: volume 25.58 Å³/atom (diffraction)."], "structure": {"cell": {"a": 4.698, "c": 11.632}, "sites": [["Sr", "2a", 0, 0, 0], ["Ag", "4d", 0, 0.5, 0.25], ["Sn", "4e", 0, 0, 0.3787]], "relaxed_in": "r²SCAN", "before_relaxation": {"source": "a measured one from the Crystallography Open Database", "space_group": "I4/mmm", "cell": {"a": 4.67, "c": 11.73}, "sites": [["Sr", "2a", 0, 0, 0], ["Ag", "4d", 0, 0.5, 0.25], ["Sn", "4e", 0, 0, 0.381]]}}, "notes_on_the_results": {"notes": ["The formation energy is relative to fcc Sr (ferromagnetic in r²SCAN, unlike the real metal; the moments lower it by about 8 meV per atom), fcc Ag and grey Sn.", "Another structure of this formula, one built by analogy with a form of SrCu₂Sn₂, in space group C2/m, lies 1 meV per atom above the crystal, which counts as a tie, and has nearly the same volume.", "The relaxed crystal is itself among the listed phases, one from the Materials Project, and the Materials Project or the COD lists a sample in its space group.", "No lower state came from starting with parallel spins."]}, "run_times": {"relaxation_and_ground_state": ["r²SCAN single point, 5 runs (5 atoms): from 3 s (243 k-points, light settings) to 16 s (243 k-points, spin-polarised, light settings) on 4 vCPUs (AMD EPYC), summing to 50 s.", "r²SCAN relaxation (5 atoms, 288 k-points, 5 steps): 20 s on 4 vCPUs (AMD EPYC).", "r²SCAN single point with band energies (5 atoms, 400 k-points, bands at 153 k-points): 13 s on 4 vCPUs (AMD EPYC).", "r²SCAN single point with density of states (5 atoms, 147 k-points, 1,176-point k-mesh for the density of states): 7 s on 4 vCPUs (AMD EPYC).", "r²SCAN+SOC single point with density of states (5 atoms, 147 k-points, 1,176-point k-mesh for the density of states): 13 s on 16 vCPUs (AMD EPYC).", "Together these used 9.5 vCPU-minutes."]}}